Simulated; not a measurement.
{"formula": "Sr2AuGa7", "space_group": "P4mm", "property": "surface energy and work function", "of": {"face": "(0 0 1)", "terminations": ["Ga, with 2 Ga at 1.49 Å and Au at 2.96 Å beneath it as cut", "Sr, with Ga at 1.29 Å beneath it as cut"]}, "method": {"name": "r²SCAN on a slab", "program": "dft", "known_error": "In our r²SCAN tests, work functions were 0.2 eV too low on average and up to 0.7 (37 faces of 16 crystals), and five elements' mean surface energies within 21% of measurement; compounds' are untested."}, "notes": ["The surface stress is rough: in our test on one face of a metal, it went from 0.8 to 1.9 N/m with the mesh and the thickness.", "The cut breaks 42.0 Sr–Ga (3.33 to 3.50 Å) and 5.3 Ga–Ga (2.53 Å) bonds per nm², for the two new faces together.", "The slab's two sides differ, so its energy and stress are their means, and any pair of numbers is in the order of the terminations.", "The slab is bare and stoichiometric. A learned potential (PET-OMat) chose its cut and starting positions, from which r²SCAN relaxed it, with its middle held. A reconstruction may have been missed, and no other thickness was tried.", "The values leave out spin–orbit coupling."], "structure": {"cell": {"a": 4.364, "c": 11.019}, "sites": [["Sr", "1a", 0, 0, 0], ["Sr", "1b", 0.5, 0.5, 0.5017], ["Au", "1a", 0, 0, 0.3814], ["Ga", "1a", 0, 0, 0.6148], ["Ga", "1b", 0.5, 0.5, 0.113], ["Ga", "1b", 0.5, 0.5, 0.8831], ["Ga", "2c", 0.5, 0, 0.2485], ["Ga", "2c", 0.5, 0, 0.7507]], "relaxed_in": "r²SCAN", "starting_structure": "a guess, made by putting other elements into another crystal's structure, and relaxing or resizing it with learned potentials", "slab": {"atoms": 10, "thickness_A": 11.0, "surface_cell": {"a": 4.36, "b": 4.36, "gamma": 90.0}}}, "values": {"mean_surface_energy_J_per_m2": 1.01, "work_function_eV": [4.14, 2.11], "mean_tensile_surface_stress_averaged_over_directions_N_per_m": 0.1, "outer_atoms_move_out_from_slab_middle_A": [{"Ga": -0.13}, {"Sr": -0.28}]}, "ground_state": {"method": "r²SCAN", "program": "dft", "energy_above_hull_meV_per_atom": 1, "magnetic_order": "none"}, "notes_on_the_results": {"notes": ["Another cut of this face gives 1.03 J/m², as the mean of its two sides."]}, "run_times": {"this_property": ["The learned potential PET-OMat, first guess at the structure, which DFT may not use (10 atoms): 8 s on 4 vCPUs (AMD EPYC).", "The learned potential PET-OMat, screening and relaxations of candidate slabs, 3 runs (at most 112 atoms): from 30 s (1 face) to 4.0 min (12 faces) on 16 vCPUs, summing to 5.0 min.", "r²SCAN relaxation in a fixed cell, 4 runs (cell with vacuum): from 14 s (10 atoms, 81 k-points, 5 steps) to 91 s (40 atoms, 18 k-points, 4 steps) on 16 vCPUs (Intel Xeon), summing to 3.7 min.", "r²SCAN single point, 7 runs: from 28 s (10 atoms, 1,014 k-points) to 2.4 min (10 atoms, 1,125 k-points) on 16 vCPUs (Intel Xeon), summing to 7.5 min.", "r²SCAN single point (10 atoms, 169 k-points, cell with vacuum): 39 s on 4 vCPUs (Intel Xeon).", "Together these used 4.4 vCPU-hours.", "These runs were for 4 cuts of its faces together."]}}